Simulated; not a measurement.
{"film": "amorphous HfSiO₄", "guest": "Be", "charge": "+2", "method": "Plane-wave PAW DFT in our DFT code, at Γ, in fixed periodic cells with one added atom of the guest. Many starts were proposed by a learned potential, and r²SCAN found every structure here, with a cutoff of 330 eV, coarse grids and a held total spin. Energies are single points at those structures, with a free spin and the program's search for lower electronic states, in r²SCAN, r²SCAN+rVV10 and PBEsol at 570 eV, and in HSE06 and DD-PBE0 at 510 eV. (The cutoffs are smooth, and the program's warnings quote their upper ends, 10% higher.) Another method may prefer another site, spin or path than r²SCAN's. DD-PBE0 is PBE0 with 1/ε∞ of exact exchange, here 0.33. A full shell with a wide gap was tested for a magnetic state only in r²SCAN. There is no spin–orbit coupling, and no thermal or zero-point term. A cell's highest filled and lowest empty Kohn–Sham levels are given where they lie at the guest, shifted for its images, which can put them outside the gap.", "cells": "The film is modelled by 6 periodic cells, with no surface, which were chosen from 8 for a low energy, a wide gap and few dangling bonds. First the learned potential PET-MAD-S 1.6 quenched them from the melt at a median rate of about 70 K/ps, with springs to keep hot anions from pairing. r²SCAN, in an earlier build of our DFT code, then aged each by keeping whichever of over 100 local disturbances lowered it, and r²SCAN+rVV10 relaxed it to zero stress. This record uses 3 of them.", "check_against_measurements": "This film and charge haven't been checked. In the method's main check, which it missed, singly charged ions' barriers in SiO₂ and As₂Se₃ were about a quarter too low. Six looser comparisons were from 56% too low to 31% too high, and four disputed or doubtful measurements were missed by factors of 2 to 9.", "known_errors": "Cells' barriers scatter by a median 21% of their mean. A missed chain leaves a barrier too high, and a missed site too low. Searched twice as hard from another seed, 11 barriers under 2.8 eV moved by a mean of 7% (37% at worst). Higher ones are usually too high: 11 moved by a mean of 12% (39% at worst), mostly downwards. The RPA, at r²SCAN's structures, differed from 113 full shells' barriers by a mean of 4%, and VASP's r²SCAN from 14 barriers by 1%. In cells four times as large, 9 barriers at charge +1 moved by a mean of 1.4%, and 3 other saddles weren't found again. Real films have rarer and deeper traps, and other defects, than a few small cells do.", "film_alone": {"atoms_in_a_cell": {"Hf": 18, "O": 72, "Si": 18}, "density_g_per_cm3": 5.52, "r²SCAN_permittivity_at_Γ_as_a_median_of_three_cells": {"static": 8.7, "optical": 3.03}, "gap_at_Γ_eV": {"r²SCAN": 4.81, "r²SCAN+rVV10": 4.77, "PBEsol": 4.25, "HSE06": 5.96, "DD-PBE0": 7.52}}, "definitions": "A cell's barrier is the highest top on the lowest chain of hops found that takes the guest from its lowest site to a site at least 10 Å away, and counts from the lowest site. The search, in r²SCAN, pulled the guest from the low sites in many directions, ran elastic bands between some of them, converged the saddles that mattered, and relaxed to both sides of each. The other methods were run only at the first site and r²SCAN's one or two highest tops, so they can miss their own highest. It's that atom's own barrier, with no field and no other defect. The charge is the whole cell's, and the barrier has no correction for its images. The film's strain energy is that of its atoms as they stand, with the guest taken away, over the untouched film. Its lasting change compares the last site with the first, each emptied and relaxed. Two of the film's atoms count as bonded up to 0.33 Å over their covalent radii's sum, unless both are Si, Ge, B or P and they share two or more N, O or C neighbours. A bond is listed as broken or made only if their distance also changes by over 0.5 Å, and a metal's contacts with metals, Si or Ge aren't listed.", "this_charge's_mean_energy_over_the_stablest_at_mid-gap_eV": {"r²SCAN": 0.0, "HSE06": 0.0}, "mean_barrier_eV": {"r²SCAN": 2.11, "r²SCAN+rVV10": 2.11, "PBEsol": 2.05, "HSE06": 2.16, "DD-PBE0": 2.22}, "methods_spread_percent_of_r²SCAN's": 8, "methods_agree_on_the_cells'_order": true, "rates": {"about": "log₁₀ of the rate a second of such a move, from each method's mean barrier, with an assumed prefactor of 10¹³ a second, no field, and the film and the charge unchanged. An error of 0.2 eV is 1.5 powers of ten at 400 °C.", "100 °C": {"r²SCAN": -15.5, "r²SCAN+rVV10": -15.5, "PBEsol": -14.7, "HSE06": -16.2, "DD-PBE0": -17.0, "r²SCAN's_slowest_and_fastest_cells": [-19.8, -12.7]}, "400 °C": {"r²SCAN": -2.8, "r²SCAN+rVV10": -2.8, "PBEsol": -2.3, "HSE06": -3.2, "DD-PBE0": -3.6, "r²SCAN's_slowest_and_fastest_cells": [-5.2, -1.3]}}, "by_cell": {"cell 1": {"search": "7 paths that a learned potential proposed, 176 pulls and 9 bands met 127 sites and 32 converged saddles, in 7,850 force calls, of which the last 3,767 gained little or nothing.", "barrier_eV": {"r²SCAN": 2.43, "r²SCAN+rVV10": 2.45, "PBEsol": 2.48, "HSE06": 2.52, "DD-PBE0": 2.63}, "r²SCAN": {"lowest_site": {"film's_bonds_changed": {"broken": {"Hf–O": 4}, "made": {"Hf–O": 5}}, "neighbours_Å": "O 1.60, O 1.61, O 1.66, O 1.78", "guest's_Bader_charge_e": 1.76, "cell's_moment_μB": 0, "film's_strain_energy_eV": 3.49, "atoms_within_3.6_Å_of_the_guest_xyz": "O 0.33 1.27 -0.92; O 1.29 -0.96 0.01; O -1.33 -0.90 0.42; O 0.23 0.82 1.57; Hf 1.02 2.46 0.70; Hf 1.99 -0.53 1.97; Hf -1.52 0.03 2.41; Si -1.50 -2.42 -0.21; Si 1.42 -2.55 -0.46; O -0.45 -0.48 -2.91; O -0.06 -3.16 -0.21; Hf 0.94 0.91 -2.88; O 0.07 -1.25 2.96; O 2.79 1.26 0.99; O -2.09 -2.24 -1.69"}, "highest_top": {"distance_from_the_lowest_site_Å": 8.3, "film's_bonds_changed_since_then": {"broken": {"Hf–O": 8, "Si–O": 1}, "made": {"Hf–O": 4}}, "neighbours_Å": "O 1.61, O 1.64, O 1.81", "guest's_Bader_charge_e": 1.79, "cell's_moment_μB": 0, "film's_strain_energy_eV": 3.8, "atoms_within_3.6_Å_of_the_guest_xyz": "O 0.86 -0.88 1.05; O -1.46 0.55 0.52; O 0.39 0.80 -1.57; O -1.47 -1.90 -0.68; Si -2.47 1.31 -0.64; Si 0.08 -1.72 2.30; O 2.90 0.25 -0.26; Si 0.82 -0.29 -2.86; Si -2.31 -0.01 1.94; O -1.18 -0.82 2.75; O -1.53 2.46 -1.25; Si -0.30 2.24 -2.27; O 1.72 -1.51 -2.34; O -0.65 -0.77 -3.27; Hf 3.07 -1.07 1.15; O -3.06 0.22 -1.63; O -0.39 -3.12 1.73"}, "hops": [{"top_eV": 1.63, "neighbours_at_the_top_Å": "O 1.63, O 1.67, O 1.70, O 1.74", "next_site_eV": 0.45, "neighbours_there_Å": "O 1.62, O 1.63, O 1.73, O 1.76", "guest_moves_Å": 0.9, "film's_largest_move_Å": 1.3, "lesser_sites_passed": 1}, {"top_eV": 2.36, "neighbours_at_the_top_Å": "O 1.59, O 1.62, O 1.71", "next_site_eV": 0.75, "neighbours_there_Å": "O 1.56, O 1.58, O 1.64", "guest_moves_Å": 0.9, "film's_largest_move_Å": 1.3, "lesser_sites_passed": 3}, {"top_eV": 2.24, "neighbours_at_the_top_Å": "O 1.51, O 1.54", "next_site_eV": 1.34, "neighbours_there_Å": "O 1.57, O 1.58, O 1.65", "guest_moves_Å": 2.2, "film's_largest_move_Å": 1.0, "lesser_sites_passed": 2}, {"top_eV": 2.32, "neighbours_at_the_top_Å": "O 1.59, O 1.67, O 1.72, O 2.20", "next_site_eV": 0.47, "neighbours_there_Å": "O 1.54, O 1.55, O 1.57", "guest_moves_Å": 3.9, "film's_largest_move_Å": 1.1, "lesser_sites_passed": 4}, {"top_eV": 1.61, "neighbours_at_the_top_Å": "O 1.55, O 1.70, O 1.84, O 1.86, Si 2.13", "next_site_eV": 0.76, "neighbours_there_Å": "O 1.65, O 1.68, O 1.69, O 1.73", "guest_moves_Å": 2.6, "film's_largest_move_Å": 0.8}, {"top_eV": 2.43, "neighbours_at_the_top_Å": "O 1.61, O 1.64, O 1.81", "next_site_eV": 1.94, "neighbours_there_Å": "O 1.54, O 1.64, O 1.66, O 1.85", "guest_moves_Å": 4.6, "film's_largest_move_Å": 0.9, "lesser_sites_passed": 9}], "film's_bonds_changed_at_the_end": {"broken": {"Hf–O": 6, "Si–O": 1}, "made": {"Hf–O": 5}}, "lasting_change_in_the_film_eV": -0.24}}, "cell 2": {"search": "187 pulls and 12 bands met 121 sites and 15 converged saddles, in 6,089 force calls, of which the last 3,894 gained little or nothing.", "barrier_eV": {"r²SCAN": 1.99, "r²SCAN+rVV10": 2.0, "PBEsol": 1.9, "HSE06": 2.01, "DD-PBE0": 2.05}, "r²SCAN": {"lowest_site": {"film's_bonds_changed": {"broken": {"Hf–O": 2, "Si–O": 2}, "made": {"Hf–O": 4, "Si–O": 2}}, "neighbours_Å": "O 1.52, O 1.54, O 1.56", "guest's_Bader_charge_e": 1.76, "cell's_moment_μB": 0, "film's_strain_energy_eV": 3.01, "atoms_within_3.6_Å_of_the_guest_xyz": "O 0.33 -0.75 -1.28; O -1.32 0.64 0.44; O 0.99 0.11 1.20; Si -2.25 -0.26 1.45; Si 2.11 -1.09 1.38; Hf -0.12 1.65 2.28; Si -0.67 -1.53 -2.37; O 1.86 -2.24 0.25; O -2.38 -1.74 0.89; O -0.09 2.97 0.84; O -1.43 -0.13 2.86; Hf 2.16 -1.60 -1.90; O -1.68 -0.39 -2.84; O 0.32 3.10 -1.60; O -1.33 -2.82 -1.73"}, "highest_top": {"distance_from_the_lowest_site_Å": 8.8, "film's_bonds_changed_since_then": {"broken": {"Hf–O": 3}, "made": {"Hf–O": 2}}, "neighbours_Å": "O 1.51, O 1.55, O 2.00, O 2.12", "guest's_Bader_charge_e": 1.76, "cell's_moment_μB": 0, "film's_strain_energy_eV": 3.86, "atoms_within_3.6_Å_of_the_guest_xyz": "O 0.64 -1.34 0.25; O -0.79 1.33 0.03; O -0.72 -0.68 -1.74; O 1.49 0.95 1.17; Hf 1.28 -1.42 -1.78; O 2.73 -0.14 -0.89; Hf -2.57 0.28 -1.35; Hf 0.11 1.66 2.45; Si 2.88 0.96 0.32; Si -1.05 2.76 -0.79; O -2.94 -0.91 0.20; O -1.25 -2.19 2.01; Hf -0.26 -3.17 0.70; O -1.84 0.82 2.57; O -1.73 2.17 -2.15; O 0.38 -3.22 -1.34"}, "hops": [{"top_eV": 1.69, "neighbours_at_the_top_Å": "O 1.59, O 1.63, O 1.68", "next_site_eV": 0.99, "neighbours_there_Å": "O 1.53, O 1.56, O 1.61", "guest_moves_Å": 2.7, "film's_largest_move_Å": 0.8, "lesser_sites_passed": 1}, {"top_eV": 1.46, "neighbours_at_the_top_Å": "O 1.50, O 1.56", "next_site_eV": 0.48, "neighbours_there_Å": "O 1.55, O 1.58, O 1.62", "guest_moves_Å": 2.7, "film's_largest_move_Å": 0.6, "lesser_sites_passed": 2}, {"top_eV": 1.8, "neighbours_at_the_top_Å": "O 1.44, O 1.46, O 2.10", "next_site_eV": 1.31, "neighbours_there_Å": "O 1.58, O 1.58, O 1.61, O 1.71", "guest_moves_Å": 2.5, "film's_largest_move_Å": 1.0, "lesser_sites_passed": 2}, {"top_eV": 1.98, "neighbours_at_the_top_Å": "O 1.57, O 1.59, O 1.69, O 2.13, O 2.15, Hf 2.46", "next_site_eV": 1.19, "neighbours_there_Å": "O 1.55, O 1.62, O 1.71, O 1.73", "guest_moves_Å": 1.7, "film's_largest_move_Å": 1.1, "lesser_sites_passed": 1}, {"top_eV": 1.99, "neighbours_at_the_top_Å": "O 1.51, O 1.55, O 2.00, O 2.12", "next_site_eV": 0.21, "neighbours_there_Å": "O 1.51, O 1.58, O 1.60", "guest_moves_Å": 3.1, "film's_largest_move_Å": 0.9, "lesser_sites_passed": 3}, {"top_eV": 1.43, "neighbours_at_the_top_Å": "O 1.62, O 1.74, O 1.86, O 1.87, O 1.92", "next_site_eV": 1.05, "neighbours_there_Å": "O 1.57, O 1.61, O 1.74, O 1.76", "guest_moves_Å": 2.9, "film's_largest_move_Å": 0.6, "lesser_sites_passed": 2}], "film's_bonds_changed_at_the_end": {"broken": {"Hf–O": 4}, "made": {"Hf–O": 2}}, "lasting_change_in_the_film_eV": 0.0}}, "cell 3": {"search": "4 paths that a learned potential proposed, 187 pulls and 13 bands met 114 sites and 26 converged saddles, in 7,649 force calls, of which the last 3,711 gained little or nothing.", "barrier_eV": {"r²SCAN": 1.91, "r²SCAN+rVV10": 1.87, "PBEsol": 1.78, "HSE06": 1.96, "DD-PBE0": 1.98}, "r²SCAN": {"lowest_site": {"film's_bonds_changed": {"broken": {"Hf–O": 1}, "made": {"Hf–O": 1}}, "neighbours_Å": "O 1.58, O 1.61, O 1.61", "guest's_Bader_charge_e": 1.78, "cell's_moment_μB": 0, "film's_strain_energy_eV": 3.83, "atoms_within_3.6_Å_of_the_guest_xyz": "O 0.59 0.02 -1.46; O -1.00 -1.19 0.43; O 0.40 1.03 1.18; Si 2.19 -0.22 -1.78; Si -2.35 -1.07 1.38; Si 1.29 0.75 2.56; O 3.06 0.84 -0.95; O -2.20 -0.08 2.63; O 0.78 -0.54 3.32; O -1.39 3.25 0.14; O 2.72 -1.72 -1.51; Hf -0.23 3.13 1.69"}, "highest_top": {"distance_from_the_lowest_site_Å": 5.5, "film's_bonds_changed_since_then": {"broken": {"Hf–O": 2}, "made": {"Hf–O": 1}}, "neighbours_Å": "O 1.49, O 1.57", "guest's_Bader_charge_e": 1.77, "cell's_moment_μB": 0, "film's_strain_energy_eV": 3.21, "atoms_within_3.6_Å_of_the_guest_xyz": "O 1.28 -0.26 0.71; O -0.63 1.28 -0.64; O -1.69 0.26 1.59; O -0.19 -0.33 -2.42; O -1.83 -1.58 -0.44; Si -1.26 0.89 -2.14; Hf -0.44 2.57 1.04; Si -2.43 -1.06 1.04; O 0.74 -2.88 -0.25; Hf 2.44 -1.70 -0.23; O 0.24 1.44 2.71; O 1.58 2.57 0.70; O -2.80 0.46 -1.94; Hf 2.23 1.16 2.36; O 2.86 -0.65 -1.84"}, "hops": [{"top_eV": 1.27, "neighbours_at_the_top_Å": "O 1.48, O 1.48", "next_site_eV": 0.72, "neighbours_there_Å": "O 1.60, O 1.63, O 1.66, O 1.85", "guest_moves_Å": 1.9, "film's_largest_move_Å": 1.2}, {"top_eV": 1.86, "neighbours_at_the_top_Å": "O 1.57, O 1.57, O 1.65", "next_site_eV": 1.27, "neighbours_there_Å": "O 1.57, O 1.62, O 1.76, O 1.78", "guest_moves_Å": 3.3, "film's_largest_move_Å": 0.5, "lesser_sites_passed": 4}, {"top_eV": 1.91, "neighbours_at_the_top_Å": "O 1.49, O 1.57", "next_site_eV": 0.98, "neighbours_there_Å": "O 1.56, O 1.66, O 1.70, O 1.73", "guest_moves_Å": 3.1, "film's_largest_move_Å": 0.9, "lesser_sites_passed": 3}, {"top_eV": 1.56, "neighbours_at_the_top_Å": "O 1.50, O 1.61, O 2.07, O 2.18", "next_site_eV": 0.29, "neighbours_there_Å": "O 1.56, O 1.58, O 1.60", "guest_moves_Å": 2.5, "film's_largest_move_Å": 0.6, "lesser_sites_passed": 1}, {"top_eV": 1.14, "neighbours_at_the_top_Å": "O 1.57, O 1.69, O 1.78", "next_site_eV": 0.3, "neighbours_there_Å": "O 1.54, O 1.57, O 1.57", "guest_moves_Å": 1.5, "film's_largest_move_Å": 0.9}, {"top_eV": 1.8, "neighbours_at_the_top_Å": "O 1.63, O 1.71, O 1.76, O 2.17", "next_site_eV": 1.42, "neighbours_there_Å": "O 1.54, O 1.59, O 1.72", "guest_moves_Å": 2.3, "film's_largest_move_Å": 1.0}], "film's_bonds_changed_at_the_end": "none", "lasting_change_in_the_film_eV": 0.0}}}, "run_times": ["further relaxations at one charge, in r²SCAN at the searches' cutoff, in our DFT code, 3 runs (109 atoms): 86 to 96 s each on one H100.", "a stretch of the search for hops, in r²SCAN at the searches' cutoff, in our DFT code, 5 runs (109 atoms): 416 to 758 s each on one H100.", "searches for saddles and their ends with a learned potential, and not DFT, 4 runs (109 atoms): 218 to 513 s each on one shared H100.", "saddles from proposed paths, in r²SCAN at the searches' cutoff, in our DFT code, 2 runs (109 atoms): 81 to 141 s each on one H100.", "single points in r²SCAN, with the search for lower states, in our DFT code, 11 runs (108 to 109 atoms): 287 to 1,352 s each on 8 vCPUs (AMD EPYC 9755).", "single points in r²SCAN, then r²SCAN+rVV10, then PBEsol, with the search for lower states, in our DFT code, 9 runs (109 atoms): 169 to 266 s each on 8 vCPUs (AMD EPYC 9755).", "single points in HSE06, then DD-PBE0, with the search for lower states, in our DFT code, 9 runs (109 atoms): 17 to 24 s each on one H100.", "relaxations of the film with the guest taken out, in r²SCAN at the searches' cutoff, in our DFT code, 3 runs (108 atoms): 420 to 450 s each on 4 vCPUs (AMD EPYC 9755).", "bands that could complete a lower chain, in r²SCAN at the searches' cutoff, in our DFT code (109 atoms): 39 s on one H100."]}